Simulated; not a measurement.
{"formula": "SrN2", "space_group": "I4/mmm", "property": "shifts of the vibrations at Γ with pressure", "method": {"name": "harmonic modes at Γ, from force constants by displacements in r²SCAN, in cells with 2% less and more volume, with the shape and atoms relaxed, in the same magnetic order", "program": "The DFT code, with our own scripts for the modes and their slopes", "known_error": "In our only test on a metal, Sb, the slope was nearly twice the measured one, while in 14 insulators without moments, half of 62 measured slopes, all under 10 cm⁻¹ per GPa, were met within 0.4."}, "notes": ["A Grüneisen parameter is −d ln ν/d ln V, and a slope is that times the frequency over the bulk modulus, both at zero pressure and 0 K.", "In our tests on 20 non-magnetic metals in r²SCAN, 1.5 times the k-points along each axis changed the highest line's Grüneisen parameter by 3% or less in 18, and by 10 and 14% in the other two.", "In our tests, two codes' Grüneisen parameters differed by up to 0.15 for lines above 170 cm⁻¹, and mostly by up to 0.4 for those from 90 to 150, and none under 90 was compared.", "The k-points can move a metal's low modes far: in our tests a denser mesh raised one by half in one metal, and made a large imaginary one real in another.", "The remaining notes are on the crystal's structure and ground state.", "The measured crystal that matches it was made under high pressure, and may be only metastable at normal pressure.", "r²SCAN makes azides too stable beside N₂. So an azide can seem stable though the real one would release energy by giving off N₂."], "caution": "Some of these results are doubtful; see the notes after them.", "structure": {"cell": {"a": 3.832, "c": 6.302}, "sites": [["Sr", "2a", 0, 0, 0], ["N", "4e", 0, 0, 0.4001]], "relaxed_in": "r²SCAN", "starting_structure": "a measured one from the Crystallography Open Database"}, "values": {"highest_mode_slope_cm-1_per_GPa": 4.0, "highest_mode_gruneisen_parameter": 0.19, "least_gruneisen_parameter_of_modes_from_50_cm-1": 0.19, "modes": [{"frequency_cm-1": 222, "symmetry": "Eu", "allowed_in": "infrared", "gruneisen_parameter": 2.71, "slope_cm-1_per_GPa": 8.4, "kinetic_energy_and_motion": "N 76%, Sr 24%; shifts N₂ groups"}, {"frequency_cm-1": 288, "symmetry": "Eg", "allowed_in": "Raman", "gruneisen_parameter": 1.9, "slope_cm-1_per_GPa": 7.6, "kinetic_energy_and_motion": "N 100%; turns N₂ groups"}, {"frequency_cm-1": 290, "symmetry": "A2u", "allowed_in": "infrared", "gruneisen_parameter": 1.78, "slope_cm-1_per_GPa": 7.2, "kinetic_energy_and_motion": "N 76%, Sr 24%; shifts N₂ groups"}, {"frequency_cm-1": 1513, "symmetry": "A1g", "allowed_in": "Raman", "gruneisen_parameter": 0.19, "slope_cm-1_per_GPa": 4.0, "kinetic_energy_and_motion": "N 100%; stretches N–N"}], "bulk_modulus_GPa": 72, "percent_change_of_axes_for_1_percent_of_volume": {"a": 0.39, "c": 0.21}}, "measured": ["Measured: bulk modulus 78 GPa (298 K, synchrotron powder XRD in a diamond-anvil cell)."], "ground_state": {"method": "r²SCAN", "program": "dft", "energy_above_hull_meV_per_atom": 0, "magnetic_order": "antiferromagnetic"}, "notes_on_the_results": {"notes": ["If it's really a metal, free electrons largely hide the infrared lines.", "A separate calculation of its harmonic spectrum, by frozen waves, found no imaginary mode at its own wavevectors.", "The remaining notes are on the crystal's structure and ground state.", "Only some starts reach its moments, and DFT often gives such a metal moments that the real one lacks, so this one's may not be real.", "The ground state's bands, in r²SCAN, touch or overlap only slightly, and that functional can close a real gap."]}, "run_times": {"this_property": ["r²SCAN relaxation in a fixed cell, 5 runs (6 atoms, 968 k-points, spin-polarised): from 6 s (1 step) to 10 s (4 steps) on 16 vCPUs (AMD EPYC), summing to 37 s.", "r²SCAN finite-difference Γ-point phonons with their ground state, 3 runs (6 atoms, 968 k-points, spin-polarised): 87 s to 1.8 min each on 16 vCPUs (AMD EPYC), summing to 4.8 min.", "Together these used 87 vCPU-minutes."]}}